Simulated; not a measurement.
{"formula": "ZrTi2Ni6", "space_group": "P-1", "property": "relaxed structure and formation energy", "method": {"name": "r²SCAN", "program": "dft", "known_error": "On alloys and other crystals with few anions or none in our tests, it missed measured formation enthalpies by 0.05 eV per atom and volumes by 1.5% on average. Its competing phases and elements may have used any of our builds. Put on one zero, their energies agreed within 0.13 meV per atom in nine of ten, but about one magnetic run in fifty ended in another state."}, "notes": ["The hull is built from a list of measured and predicted phases of these elements, in the same method. Most of those were relaxed by a learned potential and then loosely by DFT, which in a few left the potential's cell as it was.", "In our tests the cohesive energies of 22 transition metals missed by 0.4 eV per atom on average, and a compound carries its elements' errors in proportion.", "The states at the Fermi level are averaged over about 0.1 eV.", "A label such as Ni1 counts that element's sites, in the structure's order.", "The formation energy is relative to ω-Zr (lower in r²SCAN than its usual form), ω-Ti (lower in r²SCAN than its usual form) and ferromagnetic fcc Ni.", "Our list of phases has no other structure of this formula, so none was compared."], "structure": {"cell": {"a": 4.397, "b": 4.527, "c": 6.232, "alpha": 76.91, "beta": 73.04, "gamma": 87.53}, "sites": [["Zr", "1a", 0, 0, 0], ["Ti", "2i", 0.337, 0.6705, 0.3347], ["Ni", "2i", 0.1161, 0.568, 0.7552], ["Ni", "2i", 0.2282, 0.1303, 0.5326], ["Ni", "2i", 0.4472, 0.2341, 0.1048]], "relaxed_in": "r²SCAN", "before_relaxation": {"source": "a calculated one from the Alexandria database", "space_group": "P-1", "cell": {"a": 4.45, "b": 4.567, "c": 6.271, "alpha": 77.05, "beta": 73.3, "gamma": 87.43}, "sites": [["Zr", "1a", 0, 0, 0], ["Ti", "2i", 0.338, 0.671, 0.3342], ["Ni", "2i", 0.116, 0.5667, 0.7554], ["Ni", "2i", 0.2273, 0.1305, 0.5334], ["Ni", "2i", 0.4471, 0.2338, 0.1053]]}}, "values": {"formation_energy_eV_per_atom": -0.347, "energy_above_hull_meV_per_atom": 109, "cohesive_energy_eV_per_atom": 5.12, "band_gap_eV": 0.0, "states_at_fermi_level_per_eV_per_atom": 0.61, "unenhanced_sommerfeld_coefficient_mJ_per_K2_per_mol_of_atoms": 1.44, "density_g_per_cm3": 7.75, "volume_Å3_per_atom": 12.84, "magnetic_order": "none", "dimensions_of_bonding": 3, "is_polar": false, "nearest_neighbours_Å": {"Ni–Ni": 2.46, "Ti–Ni": 2.46, "Zr–Ni": 2.57}, "neighbours": {"Zr": "10 Ni at 2.57 to 2.72 Å and 4 Ti (2 at 3.00 and 2 at 3.24 Å)", "Ti": "10 Ni at 2.46 to 2.64 Å, 1 Ti at 2.96 Å and 2 Zr at 3.00 and 3.24 Å", "Ni1": "3 Ti (1 at 2.46, 1 at 2.55 and 1 at 2.56 Å), 8 Ni at 2.57 to 3.10 Å and 2 Zr at 2.66 and 2.69 Å", "Ni2": "4 Ti at 2.47 to 2.61 Å, 6 Ni at 2.50 to 2.77 Å and 1 Zr at 2.72 Å", "Ni3": "7 Ni (5 at 2.46 to 2.69 and 2 at 3.05 to 3.14 Å), 3 Ti (1 at 2.56, 1 at 2.62 and 1 at 2.64 Å) and 2 Zr at 2.57 and 2.58 Å"}, "lowest_mixture_of_other_formulas": [{"formula": "TiNi3", "space_group": "P6_3/mmc", "share_of_atoms": 0.667, "formation_energy_eV_per_atom": -0.465, "structure_is_from": "the Materials Project"}, {"formula": "ZrNi", "space_group": "Cmcm", "share_of_atoms": 0.222, "formation_energy_eV_per_atom": -0.456, "structure_is_from": "the Materials Project"}, {"formula": "TiNi", "space_group": "Cmcm", "share_of_atoms": 0.111, "formation_energy_eV_per_atom": -0.4, "structure_is_from": "the Materials Project"}], "energy_above_that_mixture_meV_per_atom": 109}, "notes_on_the_results": {"notes": ["DFT reaches this structure both by itself and after a learned potential has taken the relaxation's first steps. No distortion of lower symmetry was looked for, except any that an order of spins or orbitals brings, so the crystal may be unstable against one.", "No lower state came from starting with parallel spins."]}, "run_times": {"relaxation_and_ground_state": ["The learned potential PET-OMat, first guess at the structure, which DFT may not use (9 atoms): 7 s on 4 vCPUs (AMD EPYC).", "r²SCAN single point, 3 runs (9 atoms): from 16 s (80 k-points, spin-polarised) to 19 s (96 k-points, spin-polarised) on 4 vCPUs (Intel Xeon), summing to 52 s.", "r²SCAN single point, 3 runs (9 atoms): from 13 s (280 k-points, spin-polarised, light settings) to 17 s (847 k-points) on 16 vCPUs (AMD EPYC), summing to 43 s.", "r²SCAN relaxation, 3 runs (9 atoms): from 16 s (144 k-points, 5 steps) to 98 s (847 k-points, 5 steps) on 16 vCPUs (Intel Xeon), summing to 2.7 min.", "r²SCAN single point with band energies (9 atoms, 440 k-points, bands at 1,069 k-points): 38 s on 16 vCPUs (Intel Xeon).", "Together these used 68 vCPU-minutes."]}}